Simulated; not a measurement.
{"formula": "MgCdO2", "space_group": "R3m", "property": "point defect", "of": {"defect": "interstitial Mg"}, "method": {"name": "r²SCAN supercell at one k-point, searched from several starting structures in PBEsol, corrected for its size, and set against HSE06's band edges", "program": "VASP 6.6.1, with our DFT code for the band edges and the permittivity, and pydefect 0.10.1 for the correction"}, "notes": ["Charges from +2 to 0 were calculated, in a supercell of 64 atoms whose images lie 9.6 Å apart. There, at one mean-value k-point, away from Γ, VASP relaxed six defect structures with PBEsol, and then, with r²SCAN, the best at each charge that the defect held. A relaxation stops, often at its first step in the second functional, once it is predicted to gain under 4 meV more in the first or 8 meV in the second, and that gain is counted. One that runs out of steps may have up to 50 meV left. The size correction (after Kumagai and Oba) uses a static permittivity of 7.1 to 8.0 by axis.", "Only its likeliest places were calculated, so a lower one may have been missed. Only the nearest neighbours are listed, so longer bonds may be left out.", "The remaining notes are on the crystal's structure and ground state.", "The gap of an oxide of Zn, Cd, In or tetravalent Sn in r²SCAN is often half the real one."], "caution": "Some of these results are doubtful; see the notes after them.", "values": {"host_band_gap_eV": 2.17, "stable_charges": [2, 1, 0], "further_charges_may_be_stable": true, "transition_levels": [{"charges": "+2/+1", "above_valence_band_eV": 1.93, "below_conduction_band_eV": 0.24, "kind": "shallow donor"}, {"charges": "+1/0", "above_valence_band_eV": 2.12, "below_conduction_band_eV": 0.06, "kind": "shallow donor"}], "formation_energy_with_fermi_level_at_valence_band_top_eV": {"+2": -1.61, "+1": 0.32, "0": 2.44}, "formation_energy_with_fermi_level_in_mid_gap_eV": 0.56, "growth_for_these_energies": {"favours_the_defect": "most", "chemical_potentials_from_elements_at_0_K_eV": {"Mg": -3.43}, "in_equilibrium_with": ["the phases into which the crystal would decompose, in its place", "elemental Cd", "solid CdO from the Materials Project", "solid MgO from the Materials Project"]}, "opposite_growth": {"chemical_potentials_from_elements_at_0_K_eV": {"Mg": -4.85}, "in_equilibrium_with": ["the phases into which the crystal would decompose, in its place", "O₂ gas at 1000 K and 1 bar", "solid MgO from the Materials Project"], "adds_to_formation_energy_eV": 1.41}}, "structure": {"cell": {"a": 3.37, "c": 17.02}, "sites": [["Mg", "3a", 0, 0, 0], ["Cd", "3a", 0, 0, 0.4965], ["O", "3a", 0, 0, 0.3676], ["O", "3a", 0, 0, 0.8858]], "relaxed_in": "r²SCAN", "starting_structure": "a calculated one from the Alexandria database"}, "ground_state": {"method": "r²SCAN", "program": "our DFT code", "energy_above_hull_meV_per_atom": 153, "magnetic_order": "none"}, "notes_on_the_results": {"notes": ["Aligned by the mean electrostatic potential, HSE06's valence-band top lies 0.71 eV below r²SCAN's, and its conduction-band bottom 0.26 eV above r²SCAN's, whose gap is 1.20 eV with the supercell's settings. Unless it is said below, a deep level stays put while those edges move, so its depth changes by that edge's shift.", "The level (+2/+1) is shallow: no deeper state of its electron was found by a search that began in PBEsol, and a hydrogen-like model with a calculated band mass of 0.26 free-electron masses binds it by roughly 0.24 eV. The level (+1/0) is shallow: no deeper state of its electron was found by a search that began in PBEsol, and a hydrogen-like model with a calculated band mass of 0.26 free-electron masses binds it by roughly 0.059 eV.", "At a charge of +2, it has 4 O at 1.89 to 1.92 Å.", "These energies put the crystal 153 meV per atom above its competing phases of other formulas, so it is taken as level with them, which narrows the chemical potentials' range or fixes them. From its element at 0 K, whatever else that would form, it costs 3.43 eV less.", "No run was made at a negative charge, since the search stops where PBEsol shows no level of the defect's own for more electrons, so such a state isn't ruled out.", "O₂ is taken as no richer than at 1000 K and 1 bar, and all else is at 0 K. With the Fermi level less than 0.81 eV above the valence-band top its energy is below zero, so it would form until it had pushed the Fermi level back. No growth is in equilibrium with so unstable a crystal. Its own atoms' chemical potentials are on average 0.15 eV higher than those that are used, and one element's may be many times that, which would shift the formation energies, but not the levels.", "The remaining notes are on the crystal's structure and ground state.", "Another structure of this formula, one from OQMD in space group R-3m, lies 95 meV per atom below the crystal."], "on_the_method": {"known_error": "This sort of defect wasn't checked systematically, but donors' levels deeper than 0.1 eV were 0.4 eV from measured ones on average, and anion vacancies' 0.6 eV; formation energies were 0.5 eV off for Schottky and Frenkel pairs, nearly all in halides, and a like calculation of neutral oxygen vacancies was 0.8 eV off."}}, "run_times": {"this_property": ["Our DFT code, r²SCAN single point (4 atoms, 196 k-points): 5 s on 4 vCPUs (Intel Xeon).", "Our DFT code, HSE06 single point (4 atoms, 256 k-points): 11 s on 16 vCPUs (Intel Xeon).", "Our DFT code, r²SCAN single point with band energies (4 atoms, 432 k-points, bands at 4 k-points): 5 s on 4 vCPUs (Intel Xeon).", "Our DFT code, r²SCAN DFPT Γ-point phonons, permittivity and Born charges with their ground state (4 atoms, 500 k-points, further k-points of its own for the field's response): 18 s on 16 vCPUs (Intel Xeon).", "pydefect, finite-size charge corrections, 5 runs: 2 to 3 s each on 4 vCPUs, summing to 13 s.", "Its runs, timed or not, include those on the perfect crystal, and any on an element, but not those behind its hull of competing phases."]}}